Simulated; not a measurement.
{"formula": "Cu2MgSiTe3S", "space_group": "Cm", "property": "Seebeck coefficient against doping and temperature", "of": {"carriers": "holes"}, "method": {"name": "Boltzmann equation at a constant relaxation time, on HSE06's bands with spin–orbit coupling, as our own script fitted them to its levels and r²SCAN's", "program": "The DFT code and BoltzTraP2 26.3.1", "known_error": "In our only tests with gaps over 1 eV in r²SCAN, on three oxides and TiCoSb, whose gaps reach 2.2 eV, it fell short of all 14 measured coefficients, typically by a third."}, "notes": ["BoltzTraP2 interpolated the bands from 401 k-points that symmetry leaves distinct, and misses further points near the edges by about 1 meV.", "Each mass is that of one parabolic band with as many holes and the same conductivity or Seebeck coefficient.", "The values without an axis are for grains of all orientations side by side. In so low a symmetry the axes are the conductivity's principal ones, which are found anew at each doping and temperature.", "While one sign of carrier conducts, the coefficient depends on how the relaxation time changes with energy, and not on its length. The second set of values has scattering in proportion to the density of states, which in doped crystals missed measurements by more, nearly always falling short, and sometimes had the wrong sign.", "Doping only moves the Fermi level in the static crystal's bands, which is crude at 10²¹ per cm³. Phonon drag and polarons are left out, and whether the crystal can be so doped or so heated isn't calculated.", "The remaining notes are on the crystal's structure and ground state.", "r²SCAN+rVV10 puts Cu's and Ag's filled d levels too high, so such a compound's gap is typically 0.6 to 1.1 eV too narrow, and can close."], "caution": "Some of these results are doubtful; see the notes after them.", "values": {"net_doping_per_cm3": [1e+18, 1e+19, 1e+20, 1e+21], "seebeck_coefficient_microvolt_per_K": {"300 K": [414, 228, 108, 54], "600 K": [565, 372, 208, 100], "900 K": [662, 465, 281, 135]}, "seebeck_coefficient_with_scattering_by_density_of_states_microvolt_per_K": {"300 K": [329, 147, 26, 3], "600 K": [446, 252, 90, 22], "900 K": [527, 331, 151, 43]}, "seebeck_coefficient_by_axis_microvolt_per_K": {"best conducting": {"300 K": [406, 219, 92, 60], "600 K": [545, 352, 191, 106], "900 K": [647, 451, 271, 137]}, "second": {"300 K": [429, 246, 131, 44], "600 K": [592, 398, 225, 84], "900 K": [672, 474, 284, 120]}, "third": {"300 K": [433, 250, 138, 52], "600 K": [603, 409, 238, 104], "900 K": [692, 494, 305, 146]}}, "conductivity_over_relaxation_time_1e18_per_ohm_m_s": {"300 K": [0.063, 0.6, 4.6, 36], "600 K": [0.048, 0.47, 4.2, 34], "900 K": [0.04, 0.39, 3.8, 31]}, "conductivity_over_relaxation_time_by_axis_1e18_per_ohm_m_s": {"best conducting": {"300 K": [0.13, 1.2, 8.5, 55], "600 K": [0.088, 0.86, 7.2, 53], "900 K": [0.067, 0.66, 6.2, 49]}, "second": {"300 K": [0.035, 0.34, 3.1, 28], "600 K": [0.032, 0.32, 3.1, 25], "900 K": [0.029, 0.29, 2.8, 22]}, "third": {"300 K": [0.024, 0.24, 2.3, 24], "600 K": [0.024, 0.24, 2.4, 23], "900 K": [0.023, 0.23, 2.3, 21]}}, "undoped_seebeck_coefficient_microvolt_per_K": {"900 K": -180}, "undoped_seebeck_coefficient_with_scattering_by_density_of_states_microvolt_per_K": {"900 K": -453}, "undoped_seebeck_coefficient_by_axis_microvolt_per_K": {"best conducting": {"900 K": -87}, "second": {"900 K": -195}, "third": {"900 K": -354}}, "undoped_conductivity_over_relaxation_time_1e18_per_ohm_m_s": {"900 K": 0.00023}, "undoped_conductivity_over_relaxation_time_by_axis_1e18_per_ohm_m_s": {"best conducting": {"900 K": 0.00034}, "second": {"900 K": 0.00019}, "third": {"900 K": 0.00017}}, "undoped_carriers_of_each_sign_per_cm3": {"900 K": 2400000000000000.0}, "fermi_level_below_the_valence_band_top_eV": {"300 K": [-0.06, 0.01, 0.11, 0.31], "600 K": [-0.19, -0.07, 0.07, 0.29], "900 K": [-0.36, -0.18, 0.01, 0.25]}, "conductivity_mass_in_electron_masses": {"300 K": [0.45, 0.47, 0.61, 0.79], "600 K": [0.59, 0.6, 0.66, 0.84], "900 K": [0.71, 0.72, 0.75, 0.91]}, "seebeck_mass_in_electron_masses": {"300 K": [0.54, 0.57, 0.86, 1.8], "600 K": [0.87, 0.9, 1.1, 1.8], "900 K": [1.2, 1.2, 1.4, 1.8]}, "highest_power_factor_over_relaxation_time_1e10_W_per_m_K2_s": {"300 K": 10, "600 K": 34, "900 K": 56}, "doping_at_that_power_factor_per_cm3": {"300 K": 1e+21, "600 K": 1e+21, "900 K": 1e+21}, "seebeck_coefficient_at_that_power_factor_microvolt_per_K": {"300 K": 54, "600 K": 100, "900 K": 135}, "with_a_coefficient_of_at_least_100_microvolt_per_K": {"highest_power_factor_over_relaxation_time_1e10_W_per_m_K2_s": {"300 K": 6.3}, "doping_at_that_power_factor_per_cm3": {"300 K": 1e+20}, "seebeck_coefficient_at_that_power_factor_microvolt_per_K": {"300 K": 101}}, "gap_of_these_bands_eV": 1.62}, "structure": {"cell": {"a": 8.384, "b": 8.391, "c": 6.968, "beta": 125.8}, "sites": [["Cu", "4b", 0, 0.225, 0], ["Mg", "2a", 0.4545, 0, 0.4455], ["Si", "2a", 0.0048, 0, 0.4664], ["Te", "2a", 0.6314, 0, 0.2041], ["Te", "4b", 0.1253, 0.2365, 0.7413], ["S", "2a", 0.0916, 0, 0.2256]], "relaxed_in": "r²SCAN+rVV10", "starting_structure": "a calculated one from the Open Quantum Materials Database"}, "ground_state": {"method": "r²SCAN+rVV10", "program": "dft", "energy_above_hull_meV_per_atom": 87, "magnetic_order": "none"}, "notes_on_the_results": {"notes": ["The bands are r²SCAN's, corrected by a fit to HSE06's own levels at 49 k-points. Near the edges the fit misses a point that is left out of it by about 6 meV, on average.", "The bands have a gap of 1.62 eV, against a gap of 1.12 eV in r²SCAN with spin–orbit coupling.", "Within 0.3 eV of their top, the valence bands have maxima at Γ (one valley), at the zone-boundary point k = (1, 0, −0.5) (one valley, 0.13 eV lower) and at Γ (one valley, 0.14 eV lower). Here k is in the reciprocal axes of the conventional cell. Valleys with a barrier of under 15 meV between them count as one.", "The undoped values hang on the gap, and the coefficient above all on the assumption that electrons and holes have the same relaxation time. At 900 K they hold only for a perfect crystal, since a real one's defects can outnumber so few carriers. At 900 K the coefficient can be tens of μV/K off, since the sums count no state over 18 kT from the Fermi level. At 300 and 600 K the gap is too wide for the sums to give them.", "The highest power factor is sought among the dopings of 10¹⁷ to 10²¹ per cm³ that give the coefficient the carriers' own sign, and leave the Fermi level within 0.5 eV of the gap. At 300, 600 and 900 K it is still rising at one of those limits. At 300 K its coefficient is under 100 μV/K in size, so the carriers' own conduction of heat would leave a poor thermoelectric."]}, "run_times": {"this_property": ["r²SCAN single point, 2 runs (8 atoms): 10 s (60 k-points) and 24 s (200 k-points) on 4 vCPUs (AMD EPYC).", "r²SCAN single point with band energies, 2 runs (8 atoms, 60 k-points): 10 s (bands at 21 k-points) and 30 s (bands at 106 k-points) on 4 vCPUs (AMD EPYC).", "r²SCAN+SOC single point with band energies, 8 runs (8 atoms, 60 k-points): from 11 s (bands at 5 k-points) to 43 s (bands at 128 k-points) on 16 vCPUs (AMD EPYC), summing to 3.3 min.", "Gaussian-process model of a hybrid's correction to the bands, 3 runs: 2 to 3 s each on 4 vCPUs (Intel Xeon), summing to 7 s.", "HSE06+SOC single point with band energies, 2 runs (8 atoms, 16 k-points, light settings): 2.0 min (bands at 23 k-points) and 2.2 min (bands at 18 k-points) on 16 vCPUs (AMD EPYC).", "BoltzTraP2, band interpolation and Boltzmann transport (8 atoms, 12 bands, 401 irreducible k-points): 22 s on 4 vCPUs (Intel Xeon).", "BoltzTraP2, band interpolation and search for valleys (8 atoms, 12 bands, 401 irreducible k-points): 17 s on 4 vCPUs (Intel Xeon).", "Together these used 2.1 vCPU-hours."]}}